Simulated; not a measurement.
{"formula": "C13H6F4I2N2S", "space_group": "P-1", "property": "electric field gradients and quadrupole couplings", "method": {"name": "r²SCAN+rVV10", "program": "dft", "known_error": "In our tests on 74 crystals, 83 quadrupole couplings of various elements lay typically 10% from the measured ones, and within 25% four times in five, though small ones can be far off."}, "notes": ["The gradients are for atoms at rest. Vzz is the tensor's principal value of largest size. A coupling is the size of eQVzz/h, for the isotope's tabulated quadrupole moment Q (Stone, IAEA, INDC(NDS)-0833, 2021). A site's number counts its element's sites in the structure's order.", "Spin–orbit coupling is left out, which can move the gradients at and beside I. In our tests it moved some heavy elements' by next to nothing, and Bi's in Bi₂Se₃ by over half.", "Our tests had no ²H, and no ¹⁴N in a molecule. Where water or a CH₃, NH₃ or NH₄ group turns, a measured coupling is an average, and can be far smaller.", "The remaining notes are on the crystal's structure and ground state.", "In a crystal of molecules, the gap in r²SCAN+rVV10 was typically 35 to 45% narrower than by G₀W₀ in our tests."], "caution": "Some of these results are doubtful; see the notes after them.", "values": {"sites": {"C1": {"Vzz_1e21_V_per_m2": 1.73, "asymmetry": 0.95}, "C2": {"Vzz_1e21_V_per_m2": 3.88, "asymmetry": 0.57}, "C3": {"Vzz_1e21_V_per_m2": -1.42, "asymmetry": 0.83}, "C4": {"Vzz_1e21_V_per_m2": -1.38, "asymmetry": 0.49}, "C5": {"Vzz_1e21_V_per_m2": 4.08, "asymmetry": 0.53}, "C6": {"Vzz_1e21_V_per_m2": 3.94, "asymmetry": 0.56}, "C7": {"Vzz_1e21_V_per_m2": 4.13, "asymmetry": 0.52}, "C8": {"Vzz_1e21_V_per_m2": -2.62, "asymmetry": 0.21}, "C9": {"Vzz_1e21_V_per_m2": -2.59, "asymmetry": 0.27}, "C10": {"Vzz_1e21_V_per_m2": 2.56, "asymmetry": 0.09}, "C11": {"Vzz_1e21_V_per_m2": 2.75, "asymmetry": 0.05}, "C12": {"Vzz_1e21_V_per_m2": 2.12, "asymmetry": 0.37}, "C13": {"Vzz_1e21_V_per_m2": 2.15, "asymmetry": 0.37}, "H1": {"Vzz_1e21_V_per_m2": 2.94, "asymmetry": 0.19, "isotope": "2H", "quadrupole_coupling_size_MHz": 0.203, "highest_NQR_line_MHz": 0.162}, "H2": {"Vzz_1e21_V_per_m2": 2.92, "asymmetry": 0.19, "isotope": "2H", "quadrupole_coupling_size_MHz": 0.202, "highest_NQR_line_MHz": 0.161}, "H3": {"Vzz_1e21_V_per_m2": 2.9, "asymmetry": 0.07, "isotope": "2H", "quadrupole_coupling_size_MHz": 0.2, "highest_NQR_line_MHz": 0.154}, "H4": {"Vzz_1e21_V_per_m2": 2.91, "asymmetry": 0.07, "isotope": "2H", "quadrupole_coupling_size_MHz": 0.201, "highest_NQR_line_MHz": 0.154}, "H5": {"Vzz_1e21_V_per_m2": 2.91, "asymmetry": 0.07, "isotope": "2H", "quadrupole_coupling_size_MHz": 0.201, "highest_NQR_line_MHz": 0.155}, "H6": {"Vzz_1e21_V_per_m2": 2.92, "asymmetry": 0.07, "isotope": "2H", "quadrupole_coupling_size_MHz": 0.202, "highest_NQR_line_MHz": 0.155}, "N1": {"Vzz_1e21_V_per_m2": -5.92, "asymmetry": 0.42, "isotope": "14N", "quadrupole_coupling_size_MHz": 2.93, "highest_NQR_line_MHz": 2.5}, "N2": {"Vzz_1e21_V_per_m2": -5.98, "asymmetry": 0.43, "isotope": "14N", "quadrupole_coupling_size_MHz": 2.96, "highest_NQR_line_MHz": 2.54}, "S": {"Vzz_1e21_V_per_m2": 21.6, "asymmetry": 0.37, "isotope": "33S", "quadrupole_coupling_size_MHz": 36.3, "highest_NQR_line_MHz": 18.6}, "I1": {"Vzz_1e21_V_per_m2": 126, "asymmetry": 0.1, "Vzz_axis": "towards a neighbouring C", "isotope": "127I", "quadrupole_coupling_size_MHz": 2088, "highest_NQR_line_MHz": 625}, "I2": {"Vzz_1e21_V_per_m2": 123, "asymmetry": 0.13, "Vzz_axis": "towards a neighbouring C", "isotope": "127I", "quadrupole_coupling_size_MHz": 2051, "highest_NQR_line_MHz": 613}, "F1": {"Vzz_1e21_V_per_m2": 28.5, "asymmetry": 0.16}, "F2": {"Vzz_1e21_V_per_m2": 28.9, "asymmetry": 0.15}, "F3": {"Vzz_1e21_V_per_m2": 28.5, "asymmetry": 0.15}, "F4": {"Vzz_1e21_V_per_m2": 28.8, "asymmetry": 0.14}}}, "structure": {"cell": {"a": 7.934, "b": 8.471, "c": 12.323, "alpha": 87.93, "beta": 83.83, "gamma": 67.54}, "sites": [["C", "2i", 0.0187, 0.2267, 0.0266], ["C", "2i", 0.0579, 0.1918, 0.1342], ["C", "2i", 0.1008, 0.7124, 0.5365], ["C", "2i", 0.139, 0.123, 0.9431], ["C", "2i", 0.211, 0.0535, 0.1604], ["C", "2i", 0.2911, 0.9843, 0.9705], ["C", "2i", 0.3272, 0.9479, 0.0781], ["C", "2i", 0.3469, 0.5355, 0.6132], ["C", "2i", 0.3533, 0.6989, 0.6089], ["C", "2i", 0.3716, 0.4073, 0.3064], ["C", "2i", 0.3801, 0.5695, 0.3006], ["C", "2i", 0.4795, 0.3983, 0.6588], ["C", "2i", 0.4949, 0.7304, 0.6482], ["H", "2i", 0.15, 0.4513, 0.554], ["H", "2i", 0.1617, 0.9315, 0.546], ["H", "2i", 0.2577, 0.3891, 0.275], ["H", "2i", 0.274, 0.6727, 0.2638], ["H", "2i", 0.4734, 0.2726, 0.6634], ["H", "2i", 0.5013, 0.8559, 0.6443], ["N", "2i", 0.1904, 0.5497, 0.5676], ["N", "2i", 0.1995, 0.8033, 0.561], ["S", "2i", 0.1023, 0.2118, 0.5179], ["I", "2i", 0.109, 0.1687, 0.7758], ["I", "2i", 0.2221, 0.5663, -0.0006], ["F", "2i", 0.0499, 0.7098, 0.784], ["F", "2i", 0.2457, 0.0214, 0.2639], ["F", "2i", 0.4101, 0.8814, 0.8935], ["F", "2i", 0.4742, 0.8148, 0.1029]], "relaxed_in": "r²SCAN+rVV10", "starting_structure": "a measured one from the Crystallography Open Database"}, "ground_state": {"method": "r²SCAN+rVV10", "program": "dft", "energy_above_hull_meV_per_atom": 317, "magnetic_order": "none"}, "notes_on_the_results": {"notes": ["By Löwdin's projections, I1's p orbital along the axis of Vzz holds 1.03 electrons, and the two across it 1.94 each on average; I2's p orbital along the axis of Vzz holds 1.04 electrons, and the two across it 1.94 each on average. These counts move charge from anions to cations, so they compare only between sites with like neighbours, and to about 0.03 electron. In our tests such counts followed large changes of a gradient, but not always those of about 10%.", "Where the asymmetry is near 1, Vzz's sign and axis say little.", "The remaining notes are on the crystal's structure and ground state.", "Its volume ends 7% smaller than in the measured structure from which it began. The calculation leaves out thermal and zero-point expansion."]}, "run_times": {"this_property": ["r²SCAN+rVV10 single point with electric field gradients (56 atoms, 60 k-points): 47 s on 16 vCPUs (Intel Xeon).", "r²SCAN+rVV10 single point (56 atoms, 60 k-points): 36 s on 16 vCPUs (AMD EPYC).", "Together these used 22 vCPU-minutes."]}}